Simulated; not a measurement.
{"formula": "NbPt4", "space_group": "Imma", "property": "plasma frequency and Fermi velocity", "method": {"name": "r²SCAN", "program": "The DFT code and BoltzTraP2 26.3.1", "known_error": "In our tests on 28 metals, its plasma frequencies missed the measured ones by 13% in the median and were mostly too high, most of all in the magnets Fe and FeSn, at 1.7 and 2.6 times the measured."}, "notes": ["BoltzTraP2 interpolated the bands from 1513 irreducible k-points. The sums over the Fermi surface are at 300 K, without spin–orbit coupling. The plasma frequency is Drude's, unscreened. All electrons are taken to have one mean free path λ, which isn't calculated. Correlations that make electrons heavier are left out."], "values": {"plasma_frequency_eV": 3.23, "rms_fermi_velocity_1e5_m_per_s": 4.07, "resistivity_times_mean_free_path_1e-16_ohm_m2": 21.2, "lowest_plasma_frequency_eV": 2.78, "highest_plasma_frequency_eV": 3.73, "resistivity_times_mean_free_path_along_best_axis_1e-16_ohm_m2": 18.9, "resistivity_times_mean_free_path_along_worst_axis_1e-16_ohm_m2": 24.2}, "structure": {"cell": {"a": 4.004, "b": 5.539, "c": 14.365}, "sites": [["Nb", "4e", 0, 0.25, 0.3907], ["Pt", "4a", 0, 0, 0], ["Pt", "4e", 0, 0.25, 0.589], ["Pt", "8h", 0, 0.0039, 0.8127]], "relaxed_in": "r²SCAN", "starting_structure": "a calculated one from the Alexandria database"}, "ground_state": {"method": "r²SCAN", "program": "dft", "energy_above_hull_meV_per_atom": 75, "magnetic_order": "none"}, "notes_on_the_results": {"notes": ["The plasma frequency is 3.73 eV along b, 3.10 along a and 2.78 along c, with a root mean square of 3.23. On their own k-mesh, these sums have 0.38 states per eV and atom at the Fermi level.", "The resistivity times λ is 18.9 × 10⁻¹⁶ Ω m² along b, 21.0 along a and 24.2 along c, with a harmonic mean of 21.2."]}, "run_times": {"this_property": ["r²SCAN single point with band energies, 8 runs (10 atoms, 320 k-points): from 6 s (bands at 93 k-points) to 29 s (bands at 598 k-points) on 16 vCPUs, summing to 3.0 min.", "BoltzTraP2, band interpolation and Boltzmann transport, 4 runs (10 atoms): from 3 s (8 bands, 93 irreducible k-points) to 12 s (8 bands, 1,513 irreducible k-points) on 4 vCPUs (AMD EPYC), summing to 24 s.", "Together these used 49 vCPU-minutes."]}}